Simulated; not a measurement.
{"formula": "Y2MgIn", "space_group": "P4/mmm", "property": "electric field gradients and quadrupole couplings", "method": {"name": "r²SCAN", "program": "dft", "known_error": "In our tests on 74 crystals, 83 quadrupole couplings of various elements lay typically 10% from the measured ones, and within 25% four times in five, though small ones can be far off."}, "notes": ["The gradients are for atoms at rest. Vzz is the tensor's principal value of largest size. A coupling is the size of eQVzz/h, for the isotope's tabulated quadrupole moment Q (Stone, IAEA, INDC(NDS)-0833, 2021).", "Spin–orbit coupling is left out, which can move the gradients at and beside In. In our tests it moved some heavy elements' by next to nothing, and Bi's in Bi₂Se₃ by over half."], "caution": "Some of these results are doubtful; see the notes after them.", "values": {"sites": {"Y": {"Vzz_1e21_V_per_m2": -0.84, "asymmetry": 0.54}, "Mg": {"Vzz_1e21_V_per_m2": -0.49, "asymmetry": 0.0, "isotope": "25Mg", "quadrupole_coupling_size_MHz": 2.36, "highest_NQR_line_MHz": 0.707}, "In": {"Vzz_1e21_V_per_m2": 2.31, "asymmetry": 0.0, "Vzz_axis": "along c", "isotope": "115In", "quadrupole_coupling_size_MHz": 43.2, "highest_NQR_line_MHz": 7.2}}}, "structure": {"cell": {"a": 5.277, "c": 3.843}, "sites": [["Y", "2e", 0, 0.5, 0.5], ["Mg", "1a", 0, 0, 0], ["In", "1c", 0.5, 0.5, 0]], "relaxed_in": "r²SCAN", "starting_structure": "a calculated one from the Open Quantum Materials Database"}, "ground_state": {"method": "r²SCAN", "program": "dft", "energy_above_hull_meV_per_atom": 13, "magnetic_order": "none"}, "notes_on_the_results": {"notes": ["By Löwdin's projections, In's p orbital along the axis of Vzz holds 0.81 electrons, and the two across it 0.98 each on average. These counts move charge from anions to cations, so they compare only between sites with like neighbours, and to about 0.03 electron. In our tests an imbalance of under 0.2 electron followed the gradient poorly.", "At Y and Mg, a coarser mesh of k-points may change the gradient by up to a quarter, or by 0.04 × 10²¹ V/m² where it is small.", "The remaining notes are on the crystal's structure and ground state.", "Another structure of this formula, one built by analogy with a form of Dy₂MgIn, in space group Fm-3m, lies 13 meV per atom below the crystal."]}, "run_times": {"this_property": ["r²SCAN single point with electric field gradients (4 atoms, 9,000 k-points): 12 s on 16 vCPUs (AMD EPYC).", "r²SCAN single point with electric field gradients (4 atoms, 3,630 k-points): 26 s on 4 vCPUs (Intel Xeon).", "r²SCAN single point (4 atoms, 1,944 k-points): 16 s on 4 vCPUs (Intel Xeon).", "Together these used 6.0 vCPU-minutes."]}}